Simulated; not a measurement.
{"formula": "Y2RuAl", "space_group": "P4/mmm", "property": "relaxed structure and formation energy", "method": {"name": "r²SCAN", "program": "dft", "known_error": "On alloys and other crystals with few anions or none in our tests, it missed measured formation enthalpies by 0.05 eV per atom and volumes by 1.5% on average. Its competing phases and elements may have used any of our builds. Put on one zero, their energies agreed within 0.13 meV per atom in nine of ten, but about one magnetic run in fifty ended in another state."}, "notes": ["A learned potential took the relaxation's first steps, and DFT finished it. No distortion of lower symmetry was looked for, except any that an order of spins or orbitals brings, so the crystal may be unstable against one.", "The hull is built from a list of measured and predicted phases of these elements, in the same method. Most of those were relaxed by a learned potential and then loosely by DFT, which in a few left the potential's cell as it was.", "In our tests the cohesive energies of 22 transition metals missed by 0.4 eV per atom on average, and a compound carries its elements' errors in proportion.", "The states at the Fermi level are averaged over about 0.1 eV.", "The formation energy is relative to hcp Y (ferromagnetic in r²SCAN, unlike the real metal; the moments lower that metal by about 40 meV per Y atom), hcp Ru and fcc Al."], "values": {"formation_energy_eV_per_atom": -0.425, "energy_above_hull_meV_per_atom": 88, "cohesive_energy_eV_per_atom": 4.96, "band_gap_eV": 0.0, "states_at_fermi_level_per_eV_per_atom": 0.47, "unenhanced_sommerfeld_coefficient_mJ_per_K2_per_mol_of_atoms": 1.1, "density_g_per_cm3": 5.86, "volume_Å3_per_atom": 21.68, "magnetic_order": "none", "dimensions_of_bonding": 3, "is_polar": false, "nearest_neighbours_Å": {"Y–Ru": 2.96, "Y–Al": 3.13}, "neighbours": {"Y": "4 Ru at 2.96 Å, 4 Al at 3.13 Å and 5 Y (1 at 3.24 and 4 at 3.50 Å)", "Ru": "8 Y at 2.96 Å, 4 Ru at 3.50 Å and 2 Al at 3.54 Å", "Al": "8 Y at 3.13 Å, 4 Al at 3.50 Å and 2 Ru at 3.54 Å"}, "lowest_mixture_of_other_formulas": [{"formula": "Y5Ru3Al2", "space_group": "I2_13", "share_of_atoms": 0.385, "formation_energy_eV_per_atom": -0.502, "structure_is_by_analogy": true}, {"formula": "Y2RuAl3", "space_group": "P6_3/mmc", "share_of_atoms": 0.346, "formation_energy_eV_per_atom": -0.673, "structure_is_by_analogy": true}, {"formula": "Y5Ru2", "space_group": "C2/c", "share_of_atoms": 0.269, "formation_energy_eV_per_atom": -0.323, "structure_is_from": "the Materials Project"}], "energy_above_that_mixture_meV_per_atom": 88}, "structure": {"cell": {"a": 3.501, "c": 7.073}, "sites": [["Y", "2g", 0, 0, 0.2288], ["Ru", "1c", 0.5, 0.5, 0], ["Al", "1d", 0.5, 0.5, 0.5]], "relaxed_in": "r²SCAN", "before_relaxation": {"source": "a calculated one from the Open Quantum Materials Database", "space_group": "P4/mmm", "cell": {"a": 3.52, "c": 7.051}, "sites": [["Y", "2g", 0, 0, 0.2311], ["Ru", "1c", 0.5, 0.5, 0], ["Al", "1d", 0.5, 0.5, 0.5]]}}, "notes_on_the_results": {"notes": ["Another structure of this formula, one built by analogy with a form of Ce₂RuAl, in space group P6_3cm, lies 26 meV per atom below the crystal. That structure has a formation energy of −0.451 eV per atom and 22.1 Å³ per atom, and is listed with 24 atoms in its primitive cell. On its own mesh of k-points, that structure's gap is zero in r²SCAN.", "No lower state came from starting with parallel or opposed spins."]}, "run_times": {"relaxation_and_ground_state": ["The learned potential PET-MAD, first guess at the structure, which DFT may not use (4 atoms): 8 s on 4 vCPUs (AMD EPYC).", "r²SCAN single point, 11 runs: from 4 s (4 atoms, 400 k-points, light settings) to 27 s (8 atoms, 200 k-points, spin-polarised, light settings) on 4 vCPUs (Intel Xeon), summing to 2.0 min.", "r²SCAN relaxation (4 atoms, 432 k-points, 5 steps): 15 s on 4 vCPUs (Intel Xeon).", "r²SCAN relaxation (4 atoms, 2,400 k-points, 6 steps): 15 s on 16 vCPUs (Intel Xeon).", "r²SCAN single point with band energies (4 atoms, 512 k-points, bands at 242 k-points): 10 s on 4 vCPUs (Intel Xeon).", "Together these used 14 vCPU-minutes."]}}